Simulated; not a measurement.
{"formula": "Tl2GeTeO6", "space_group": "R3", "property": "one free layer's structure and bands, and the energy to peel it off the crystal", "method": {"name": "r²SCAN+rVV10, with HSE06 for the gap that is marked so", "program": "dft", "known_error": "In our tests its exfoliation energies lay within the wide scatter of measurements for three crystals and 35% under the one measurement for a fourth, the gaps of 11 monolayers were on average a fifth narrower than tunnelling spectra give on a substrate (which itself narrows them), and the ionisation energies of three dichalcogenides were within 0.15 eV of the usual values on a substrate, so that with the narrow gaps their affinities came out 0.4 to 0.6 eV too large, while wide-gap BN's ionisation energy was 1.5 eV too small. Those tests were all without HSE06."}, "notes": ["The layer's other figures leave out spin–orbit coupling.", "The layer was relaxed with about 14 Å of vacuum between its images, keeping its symmetry, and wasn't tested for distortions or unstable vibrations. Its cell is converged to about 0.3% by its stress, with any steps made between relaxations in fixed cells.", "The space group and the ground state are the bulk crystal's, as are the sizes of the errors in the later notes, though their warnings about the method hold for the layer too.", "The remaining notes are on the crystal's structure and ground state.", "The gap in r²SCAN+rVV10 is typically 20 to 30% too narrow, by our tests.", "With spin–orbit coupling a gap in r²SCAN+rVV10 is usually too narrow, so it needn't be nearer the real one than the gap without."], "caution": "Some of these results are doubtful; see the notes after them.", "structure": {"free_layer": {"layer_group_in_its_standard_setting": "p312", "cell": {"a": 5.081, "b": 5.081, "gamma": 120.0}, "columns": ["element", "x", "y", "height_Å"], "atoms": [["Tl", 0.0, 0.0, -2.669], ["Tl", 0.0, 0.0, 2.669], ["Ge", 0.3333, 0.6667, 0.0], ["Te", 0.6667, 0.3333, 0.0], ["O", 0.0045, 0.3823, -1.073], ["O", 0.3778, 0.9955, -1.073], ["O", 0.6177, 0.6222, -1.073], ["O", 0.0045, 0.6222, 1.073], ["O", 0.3778, 0.3823, 1.073], ["O", 0.6177, 0.9955, 1.073]], "relaxed_in": "r²SCAN+rVV10"}, "bulk_crystal": {"cell": {"a": 5.097, "c": 21.817}, "sites": [["Tl", "3a", 0, 0, 0], ["Tl", "3a", 0, 0, 0.2436], ["Ge", "3a", 0, 0, 0.4551], ["Te", "3a", 0, 0, 0.7884], ["O", "9b", 0.0045, 0.6209, 0.1709], ["O", "9b", 0.0044, 0.3836, 0.0725]], "relaxed_in": "r²SCAN+rVV10", "starting_structure": "a calculated one, made by putting other elements into a structure from the Materials Project or the Crystallography Open Database and relaxing it with the learned potential PET-OMat"}}, "values": {"exfoliation_energy_meV_per_Å2": 16.2, "exfoliation_energy_meV_per_atom": 36, "layer_band_gap_eV": 3.57, "layer_gap_is_direct": false, "layer_least_direct_gap_eV": 3.86, "layer_valence_top_at": "K", "layer_conduction_bottom_at": "Γ", "layer_band_gap_hse06_eV": 4.21, "layer_band_gap_with_spin_orbit_eV": 3.51, "layer_ionisation_energy_eV": 5.97, "layer_electron_affinity_eV": 2.39, "layer_magnetic_order": "none", "layer_thickness_between_outermost_nuclei_Å": 5.34, "layer_strain_when_freed_percent": -0.3, "layer_spacing_in_the_crystal_Å": 7.27, "shortest_contact_between_layers_Å": 3.53}, "ground_state": {"method": "r²SCAN+rVV10", "program": "dft", "energy_above_hull_meV_per_atom": 0, "magnetic_order": "none"}, "notes_on_the_results": {"notes": ["Where the edges lie is less sure than the gap, since other valleys may come close.", "In HSE06, by the DFT code, at the same positions and without spin–orbit coupling, the layer's gap is 4.21 eV, indirect by 0.31 eV. The crystal's gap in HSE06 is 3.19 eV.", "In the DFT code's r²SCAN+rVV10, the layer's gap is 3.51 eV with spin–orbit coupling and 3.57 eV without.", "The shortest contact between the crystal's layers is Tl–Tl, which may be partly a chemical bond, unlike those in the van der Waals crystals of our tests."]}, "run_times": {"this_property": ["r²SCAN+rVV10 single point, 4 runs (10 atoms): from 10 s (25 k-points, cell with vacuum) to 18 s (100 k-points) on 4 vCPUs, summing to 52 s.", "r²SCAN+rVV10 single point (10 atoms, 100 k-points): 3 s on one H100 GPU.", "r²SCAN+rVV10 relaxation in a fixed cell (10 atoms, 25 k-points, cell with vacuum, 4 steps): 8 s on 16 vCPUs (AMD EPYC).", "r²SCAN+rVV10 relaxation in a fixed cell, 2 runs (10 atoms, 25 k-points, cell with vacuum, 4 steps): 8 to 11 s each on 4 vCPUs.", "r²SCAN+rVV10 single point with band energies, 2 runs (10 atoms, 25 k-points, bands at 39 k-points, cell with vacuum): 7 to 9 s each on 16 vCPUs (AMD EPYC).", "r²SCAN+rVV10 single point with band energies, 2 runs (10 atoms, 25 k-points, bands at 12 k-points, cell with vacuum): 14 to 18 s each on 4 vCPUs.", "HSE06 single point with band energies, 2 runs (10 atoms, bands at 2 k-points): 23 s (16 k-points, cell with vacuum) and 26 s (81 k-points) on 16 vCPUs.", "r²SCAN+rVV10+SOC single point with band energies (10 atoms, 16 k-points, bands at 12 k-points, cell with vacuum): 10 s on 16 vCPUs (AMD EPYC).", "Together these used 29 vCPU-minutes and 3 s of an H100."]}}